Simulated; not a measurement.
{"formula": "Mg2Ni2RhO6", "space_group": "C2/m", "property": "plasma frequency and Fermi velocity", "method": {"name": "r²SCAN+U (U = 2.4 eV on Ni)", "program": "The DFT code and BoltzTraP2 26.3.1", "known_error": "In our tests on 28 metals, its plasma frequencies missed the measured ones by 13% in the median and were mostly too high, most of all in the magnets Fe and FeSn, at 1.7 and 2.6 times the measured."}, "notes": ["BoltzTraP2 interpolated the bands from 1550 irreducible k-points. The sums over the Fermi surface are at 300 K, without spin–orbit coupling. The plasma frequency is Drude's, unscreened. All electrons are taken to have one mean free path λ, which isn't calculated. Correlations that make electrons heavier are left out.", "These figures depend on the U, and this method can leave a real Mott insulator metallic.", "These are the figures of the magnetic order that is given, and can change much with that order.", "The remaining notes are on the crystal's structure and ground state.", "r²SCAN+U can choose the wrong magnetic order, or give one to a crystal that really has none."], "caution": "The crystal's structure or ground state is in some doubt; see the notes after the results.", "structure": {"cell": {"a": 5.239, "b": 8.764, "c": 5.122, "beta": 110.69}, "sites": [["Mg", "4g", 0, 0.1728, 0], ["Ni", "4h", 0, 0.3408, 0.5], ["Rh", "2c", 0, 0, 0.5], ["O", "4i", 0.23, 0, 0.262], ["O", "8j", 0.2286, 0.1713, 0.7351]], "relaxed_in": "r²SCAN+U (U = 2.4 eV on Ni)", "starting_structure": "a calculated one from the Alexandria database"}, "values": {"plasma_frequency_eV": 1.12, "rms_fermi_velocity_1e5_m_per_s": 1.08, "resistivity_times_mean_free_path_1e-16_ohm_m2": 47.1, "lowest_plasma_frequency_eV": 0.99, "highest_plasma_frequency_eV": 1.35, "resistivity_times_mean_free_path_along_best_axis_1e-16_ohm_m2": 35.7, "resistivity_times_mean_free_path_along_worst_axis_1e-16_ohm_m2": 60.5, "spin_polarisation_of_current_percent": 100}, "ground_state": {"method": "r²SCAN+U", "program": "dft", "energy_above_hull_meV_per_atom": 88, "magnetic_order": "ferrimagnetic"}, "notes_on_the_results": {"notes": ["The plasma frequency is 1.35 eV at 7° from the normal to the ab plane and 0.99 across that direction, with a root mean square of 1.12.", "The resistivity times λ is 35.7 × 10⁻¹⁶ Ω m² at 5° from the normal to the ab plane, 52.4 along b and 60.5 at 5° from a, with a harmonic mean of 47.1.", "The mean plasma frequency is 1.12 eV for the majority spin and 0.00 eV for the minority spin, which add in squares. In these sums the two spins have 0.41 and 0.00 states per eV and atom. With one relaxation time, the current's spin polarisation is 100%, in favour of the majority spin.", "The remaining notes are on the crystal's structure and ground state.", "The crystal comes out as a metal with its U, which suits insulators: a U favours moments, and an order of charges or orbitals that would open a gap can be missed.", "The ground state leaves out spin–orbit coupling, which is strong on Rh, and can change or remove the moments, and with them the order and any gap."]}, "run_times": {"this_property": ["r²SCAN+U single point with band energies, 6 runs (11 atoms, 10×10×10 k-mesh, spin-polarised): from 29 s to 2.1 min (both of those: bands at 320 k-points) on 16 vCPUs, summing to 5.6 min.", "BoltzTraP2, band interpolation and Boltzmann transport, 3 runs (11 atoms, 5 bands): from 5 s (205 irreducible k-points) to 11 s (1,550 irreducible k-points) on 4 vCPUs (Intel Xeon), summing to 21 s.", "Together these used 90 vCPU-minutes."]}}